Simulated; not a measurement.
{"formula": "TiMn5Al4", "space_group": "P4/mmm", "property": "plasma frequency and Fermi velocity", "method": {"name": "r²SCAN", "program": "The DFT code and BoltzTraP2 26.3.1", "known_error": "In our tests on 28 metals, its plasma frequencies missed the measured ones by 13% in the median and were mostly too high, most of all in the magnets Fe and FeSn, at 1.7 and 2.6 times the measured."}, "notes": ["BoltzTraP2 interpolated the bands from 366 irreducible k-points. The sums over the Fermi surface are at 300 K, without spin–orbit coupling. The plasma frequency is Drude's, unscreened. All electrons are taken to have one mean free path λ, which isn't calculated. Correlations that make electrons heavier are left out.", "These are the figures of the magnetic order that is given, and can change much with that order.", "The remaining notes are on the crystal's structure and ground state.", "r²SCAN can give a metal moments that are too large, or that the real one lacks, and can choose the wrong order.", "r²SCAN's large moments on Mn made several metals' volumes over 5% too large in our tests."], "values": {"plasma_frequency_eV": 4.77, "rms_fermi_velocity_1e5_m_per_s": 4.98, "resistivity_times_mean_free_path_1e-16_ohm_m2": 12.3, "lowest_plasma_frequency_eV": 3.66, "highest_plasma_frequency_eV": 5.24, "resistivity_times_mean_free_path_along_best_axis_1e-16_ohm_m2": 9.84, "resistivity_times_mean_free_path_along_worst_axis_1e-16_ohm_m2": 24.2, "spin_polarisation_of_current_percent": 54}, "structure": {"cell": {"a": 3.086, "c": 14.836}, "sites": [["Ti", "1a", 0, 0, 0], ["Mn", "1d", 0.5, 0.5, 0.5], ["Mn", "2h", 0.5, 0.5, 0.1007], ["Mn", "2h", 0.5, 0.5, 0.3015], ["Al", "2g", 0, 0, 0.1993], ["Al", "2g", 0, 0, 0.4007]], "relaxed_in": "r²SCAN", "starting_structure": "a calculated one from the Alexandria database"}, "ground_state": {"method": "r²SCAN", "program": "dft", "energy_above_hull_meV_per_atom": 53, "magnetic_order": "ferrimagnetic"}, "notes_on_the_results": {"notes": ["The plasma frequency is 5.24 eV in the ab plane and 3.66 along c, with a root mean square of 4.77.", "The resistivity times λ is 9.84 × 10⁻¹⁶ Ω m² in the ab plane and 24.2 along c, with a harmonic mean of 12.3.", "The mean plasma frequency is 4.19 eV for the majority spin and 2.28 eV for the minority spin, which add in squares. In these sums the two spins have 0.20 and 0.29 states per eV and atom, with root-mean-square velocities of 6.85 and 3.09 × 10⁵ m/s. With one relaxation time, the current's spin polarisation is 54%, in favour of the majority spin."]}, "run_times": {"this_property": ["r²SCAN single point with band energies, 5 runs (10 atoms, 676 k-points, spin-polarised): from 13 s (bands at 63 k-points) to 22 s (bands at 320 k-points) on 16 vCPUs (AMD EPYC), summing to 94 s.", "BoltzTraP2, band interpolation and Boltzmann transport, 3 runs (10 atoms): from 14 s (14 bands, 63 irreducible k-points) to 19 s (15 bands, 144 irreducible k-points) on 4 vCPUs (Intel Xeon), summing to 49 s.", "Together these used 28 vCPU-minutes."]}}